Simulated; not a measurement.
{"material": "amorphous W₇₀B₁₈Nb₁₂", "nominal_atomic_percent": {"B": 18.0, "Nb": 12.0, "W": 70.0}, "how_its_cells_were_made": "The learned potential PET-MAD-S 1.6 cooled 6 melts of about 100 atoms (starting temperature 4500 K) at 120 K/ps, with its pressure corrected to DFT's, to 45% of their starting temperature, and then to 300 K in a few ps. VASP, in r²SCAN at one k-point, without spin, then relaxed each glass's atoms and volume at 0 K. So fast a quench leaves more disorder than a real glass has, and the composition may really crystallise or unmix.", "cell": "Number 5 of 6. One cell's values scatter about the glass's.", "atoms_in_the_cell": {"B": 18, "Nb": 12, "W": 70}, "structure": {"method": "A learned potential's quench, relaxed in r²SCAN by VASP.", "cubic_cell_side_angstrom": 11.393, "positions_angstrom": {"B": [[9.08, 1.49, 0.14], [7.54, 6.99, 4.34], [6.26, 0.51, 8.51], [0.7, 9.57, 11.15], [10.59, 10.3, 0.66], [8.9, 2.75, 7.91], [3.12, 0.08, 8.2], [11.28, 3.0, 2.44], [3.15, 1.62, 7.25], [6.74, 7.54, 1.52], [3.02, 3.25, 7.98], [0.7, 4.88, 10.5], [2.23, 4.16, 1.24], [11.13, 8.56, 8.29], [8.27, 0.03, 2.86], [0.1, 4.35, 6.53], [2.25, 11.09, 3.82], [3.25, 4.58, 6.75]], "Nb": [[10.88, 6.56, 6.92], [1.3, 8.42, 6.6], [1.27, 1.61, 8.57], [2.91, 11.2, 10.74], [10.56, 2.18, 6.4], [2.39, 8.2, 0.76], [10.57, 4.19, 8.84], [11.1, 10.97, 7.6], [3.65, 6.79, 6.8], [7.37, 2.07, 1.65], [4.52, 4.96, 8.78], [7.25, 9.12, 3.48]], "W": [[7.66, 2.62, 5.93], [10.92, 4.64, 4.22], [8.24, 4.91, 4.26], [5.91, 6.12, 3.1], [9.73, 1.31, 9.31], [2.78, 5.63, 11.1], [0.22, 10.14, 4.7], [5.65, 9.32, 0.06], [6.12, 3.31, 3.76], [1.65, 9.79, 8.97], [3.04, 6.27, 2.58], [0.95, 10.28, 2.03], [4.37, 1.78, 9.14], [10.64, 8.04, 0.69], [2.41, 3.08, 10.57], [7.87, 7.76, 11.03], [9.65, 7.79, 4.67], [9.18, 11.14, 4.97], [8.17, 0.49, 7.41], [6.7, 2.85, 8.38], [0.41, 5.53, 1.47], [0.58, 7.12, 9.88], [9.31, 7.2, 8.95], [7.24, 5.53, 9.36], [6.13, 5.22, 6.37], [2.16, 0.01, 6.04], [9.41, 9.2, 6.94], [9.87, 9.62, 2.75], [5.44, 7.85, 5.15], [3.5, 10.68, 1.98], [8.35, 10.6, 0.59], [7.79, 7.23, 6.62], [3.3, 7.71, 9.36], [9.15, 2.27, 3.81], [4.52, 1.46, 0.64], [9.74, 5.56, 11.08], [8.86, 6.75, 2.32], [7.62, 9.91, 9.23], [1.69, 5.16, 8.28], [4.74, 8.41, 2.37], [0.45, 7.42, 3.27], [3.77, 1.7, 3.9], [1.85, 2.98, 5.95], [0.61, 1.39, 4.05], [5.22, 6.6, 11.35], [6.92, 0.88, 10.54], [4.38, 3.87, 1.76], [11.1, 2.92, 11.35], [4.53, 10.47, 4.42], [0.26, 0.43, 10.89], [6.05, 11.14, 2.01], [2.59, 8.75, 4.14], [9.04, 4.7, 6.72], [5.88, 7.67, 8.57], [10.14, 9.64, 9.92], [1.87, 1.77, 1.55], [5.55, 3.6, 10.82], [6.69, 0.68, 4.46], [5.02, 0.47, 6.7], [4.81, 3.0, 6.37], [10.3, 0.9, 1.91], [8.33, 3.34, 10.49], [4.91, 10.3, 9.16], [9.37, 3.94, 1.79], [3.97, 4.75, 4.54], [6.65, 9.75, 6.5], [3.86, 9.43, 6.92], [7.13, 5.12, 0.96], [1.63, 5.82, 5.37], [1.88, 3.75, 3.33]]}}, "density": {"method": "The volume that VASP's r²SCAN gave after the learned potential's quench.", "known_error": "Against 31 measured amorphous metals it was 3% high on average, and its root-mean-square error in a change was 9%.", "g_per_cm3": 15.9}, "resistivity": {"method": "Calculated by the Kubo–Greenwood formula, in r²SCAN without spin, by our plane-wave PAW DFT code, at 500 eV on a shifted 3×3×3 mesh. The formula's delta function is broadened to a half-width of 0.1 eV at 1/e of its height. The conductivity is averaged over the axes. The structure is VASP's relaxed one, with no thermal motion, so the temperature enters only by the Fermi function. Spin–orbit coupling, localisation beyond the cell, and a real sample's impurities, voids and surfaces are left out.", "known_error": "It narrowly missed our bar on 93 measured amorphous metals with under 40% of Mn, Fe and Co. It was about 10% low on average, and the root-mean-square error of the logarithm was 26% (32% among films), against 53% for one constant. By a split made afterwards, the 71 that are based on transition metals give 21% against 28%, with 83% of clearly different pairs in the right order, where our bar is 85%. All ten that measure over 300 µΩ cm came out at 0.4 to 0.7 of that. Only one of the 93 held nitrogen, and none was a boride or phosphide of an early transition metal.", "at_300_k_microohm_cm": 164.0, "at_other_broadenings_microohm_cm": {"0.05 eV": 169.0, "0.2 eV": 159.0, "0.4 eV": 148.0}, "notes_on_the_results": {"cautions": ["Among the checked alloys that were calculated at 100 to 200 µΩ cm, one constant did as well as this method (22%), so a small difference from another such alloy may not be real."]}}, "density_of_states": {"method": "Our sums over the same levels, in r²SCAN without spin, by our plane-wave PAW DFT code, each broadened by exp(−x²/s²) with s = 0.15 eV, and counting both spins.", "known_error": "It wasn't checked against measurements. A measured Sommerfeld coefficient is larger than the bare one, by the electrons' coupling to vibrations and spins.", "at_the_fermi_level_per_ev_and_atom": 0.53}, "run_times": ["r²SCAN ground state and Kubo–Greenwood sums in our DFT code (100 atoms): 164 s on 16 vCPUs (AMD EPYC)."]}